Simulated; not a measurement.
{"formula": "La2ScGa2", "space_group": "C2/m", "property": "a calculation that gave no result", "of": {"calculation": "the spins' linear response", "settings": {"transition": "Curie", "functional": "r2SCAN"}}, "method": {"name": "the spins' linear response, for the crystal as relaxed in r²SCAN", "program": "dft"}, "notes": ["The remaining notes are on the crystal's structure and ground state.", "r²SCAN can give a metal moments that are too large, or that the real one lacks, and can choose the wrong order."], "structure": {"cell": {"a": 12.229, "b": 4.546, "c": 11.29, "beta": 119.15}, "sites": [["La", "4i", 0.0133, 0, 0.1832], ["La", "4i", 0.1852, 0, 0.5978], ["Sc", "4i", 0.2769, 0, 0.1259], ["Ga", "4i", 0.374, 0, 0.939], ["Ga", "4i", 0.496, 0, 0.6125]], "relaxed_in": "r²SCAN", "starting_structure": "a calculated one from the Alexandria database"}, "ground_state": {"method": "r²SCAN", "program": "dft", "energy_above_hull_meV_per_atom": 32, "magnetic_order": "ferromagnetic"}, "notes_on_the_results": {"notes": ["The calculation in r²SCAN gave no ordering temperature. The order doesn't hold on the finer mesh, since some of its spins turn over, so there are no values."]}, "run_times": {"this_calculation": ["r²SCAN single point (10 atoms, 72 k-points, spin-polarised, light settings): 30 s on 4 vCPUs (Intel Xeon).", "r²SCAN single point with exchange couplings (10 atoms, 384 k-points, spin-polarised): 48 min on 16 vCPUs (AMD EPYC).", "Together these used 13 vCPU-hours."]}}